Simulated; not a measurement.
{"formula": "CuNb13O33", "space_group": "C2/m", "property": "surface energy and band edges", "of": {"face": "(0 0 1)", "termination": "half a plane of NbO, with O at 0.41 Å beneath it as cut"}, "method": {"name": "r²SCAN on a slab, with HSE06 for the band edges that are marked so", "program": "dft", "known_error": "In our tests on ten faces, ionisation energies were on average 0.4 eV off in HSE06 and 0.8 in r²SCAN, and up to 1.1 and 1.7 too low (MgO), and seven faces' affinities 0.3 and 0.4 eV off on average, and up to 0.9 and 1.2; the surface energy is untested."}, "notes": ["The band edges are the crystal's own, and leave out the face's states in the gap.", "The cut leaves half of one plane on each side, and a face that ends in a whole plane can have very different values.", "The cut breaks 9.3 Nb–O (1.99 to 2.02 Å) bonds per nm², for the two new faces together.", "The slab is bare and stoichiometric. A learned potential (PET-OMat) chose its cut and starting positions, from which r²SCAN relaxed it, with its middle held. A reconstruction may have been missed.", "The remaining notes are on the crystal's structure and ground state.", "r²SCAN binds monovalent Cu in oxides too weakly against divalent Cu and the metal, by about 0.1 eV for each Cu atom in our test against measurement. So it makes Cu₂O unstable against CuO and Cu, though the real one is stable.", "r²SCAN puts Cu's and Ag's filled d levels too high, so such a compound's gap is typically 0.8 to 1.5 eV too narrow, and can close."], "caution": "Some of these results are doubtful; see the notes after them.", "structure": {"cell": {"a": 22.619, "b": 3.811, "c": 15.502, "beta": 91.55}, "sites": [["Cu", "2a", 0, 0, 0], ["Nb", "2c", 0, 0, 0.5], ["Nb", "4i", 0.0694, 0, 0.7285], ["Nb", "4i", 0.088, 0, 0.1805], ["Nb", "4i", 0.1389, 0, 0.9665], ["Nb", "4i", 0.156, 0, 0.4082], ["Nb", "4i", 0.2242, 0, 0.6384], ["Nb", "4i", 0.2927, 0, 0.8726], ["O", "2d", 0, 0.5, 0.5], ["O", "4i", 0.0125, 0, 0.2116], ["O", "4i", 0.0345, 0, 0.6198], ["O", "4i", 0.0731, 0, 0.0486], ["O", "4i", 0.0825, 0, 0.4531], ["O", "4i", 0.102, 0, 0.8649], ["O", "4i", 0.129, 0, 0.2896], ["O", "4i", 0.1526, 0, 0.6931], ["O", "4i", 0.1821, 0, 0.113], ["O", "4i", 0.1959, 0, 0.5267], ["O", "4i", 0.2235, 0, 0.9307], ["O", "4i", 0.2512, 0, 0.3624], ["O", "4i", 0.2664, 0, 0.7637], ["O", "4i", 0.3201, 0, 0.5989], ["O", "4i", 0.3456, 0, 0.0028], ["O", "4i", 0.3884, 0, 0.8336], ["O", "4i", 0.4294, 0, 0.2536]], "relaxed_in": "r²SCAN", "starting_structure": "a measured one from the Crystallography Open Database", "slab": {"atoms": 188, "thickness_A": 31.0, "surface_cell": {"a": 3.81, "b": 22.62, "gamma": 90.0}}}, "values": {"surface_energy_J_per_m2": 1.19, "ionisation_energy_eV": 6.75, "electron_affinity_eV": 5.71, "ionisation_energy_hse06_eV": 7.45, "electron_affinity_hse06_eV": 5.48, "gap_at_face_eV": 0.13, "filled_surface_states_above_valence_top_eV": 0.48, "empty_surface_states_below_conduction_bottom_eV": 0.43, "tensile_surface_stress_averaged_over_directions_N_per_m": 0.8, "outer_atoms_move_out_from_slab_middle_A": {"Nb": -0.18, "O": 0.36}}, "ground_state": {"method": "r²SCAN", "program": "dft", "energy_above_hull_meV_per_atom": 3, "magnetic_order": "none"}, "notes_on_the_results": {"notes": ["The surface stress isn't converged with thickness: a thinner slab gives 0.5 N/m.", "Another cut of this face, which the learned potential puts about as low or lower, wasn't calculated to the end or failed a check."]}, "run_times": {"this_property": ["The learned potential PET-OMat, first guess at the structure, which DFT may not use (47 atoms): 16 s on 4 vCPUs (AMD EPYC).", "The learned potential PET-OMat, screening and relaxations of candidate slabs, 4 runs: from 5.6 min (at most 128 atoms, 1 face) to 13 min (at most 128 atoms, 8 faces) on 16 vCPUs (AMD EPYC), summing to 38 min.", "r²SCAN relaxation in a fixed cell, 6 runs (cell with vacuum): from 42 s (47 atoms, 10 k-points, 9 steps) to 4.8 min (94 atoms, 20 k-points, 9 steps) on 16 vCPUs (AMD EPYC), summing to 14 min.", "r²SCAN single point, 15 runs: from 17 s (47 atoms, 24 k-points) to 10 min (94 atoms, 75 k-points, cell with vacuum) on 16 vCPUs (AMD EPYC), summing to 37 min.", "r²SCAN single point (47 atoms, 4 k-points, cell with vacuum): 40 s on 4 vCPUs (AMD EPYC).", "r²SCAN single point with band energies, 4 runs: from 13 s (47 atoms, 40 k-points, bands at 1 k-point) to 5.3 min (188 atoms, 16 k-points, bands at 15 k-points, cell with vacuum) on 16 vCPUs (AMD EPYC), summing to 7.2 min.", "HSE06 single point with band energies (47 atoms, 20 k-points, bands at 3 k-points): 79 s on 32 vCPUs (AMD EPYC).", "HSE06 single point (47 atoms, 4 k-points, cell with vacuum): 11 min on 16 vCPUs (AMD EPYC).", "HSE06 single point (94 atoms, 5 k-points, cell with vacuum): 24 min on 32 vCPUs (AMD EPYC).", "Together these used 42 vCPU-hours.", "These runs were for 5 cuts of its faces together."]}}